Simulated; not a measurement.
{"material": "amorphous Ge₁₈S₈₂", "family": "infrared chalcogenide glasses", "design": {"base": "S", "second": "Ge", "second_percent": 18, "third": null, "third_percent": 0, "fourth": null, "fourth_percent": 0}, "nominal_atomic_percent": {"Ge": 18.0, "S": 82.0}, "method": "One cell of this glass, which learned potentials quenched from the melt and DFT then relaxed. One cell's values scatter about the glass's. The melts were cooled under a load, which was chosen to bring six trial glasses near their measured densities. So fast a quench leaves more disorder than a real glass has, and the composition may really crystallise or unmix. VASP then calculated the cells in r²SCAN+rVV10 at one k-point, without spin. A cell counts as relaxed if no force is over 0.15 eV/Å. A learned potential proposes how the ions follow a strain or a field, and directions in which it slides are pinned. That can leave one cell's modulus a fifth too high. The moduli are Voigt's averages, an upper bound. Neighbours are counted within 0.4 Å of the sum of their covalent radii but not across four-membered rings, and their means are over the atoms. The mean bond length averages each kind of bond's median. The formation energy is from the elements' crystals and molecules, whose runs had their own cutoff and k-meshes, with no correction. The electrons' responses are plain r²SCAN's. The spectrum is of independent electrons on a finer mesh, with the empty bands raised by HSE06's shift. Tauc's line is fitted where α is 100,000 to 400,000 per cm. The index is at 1550 nm, from that spectrum alone. The index leaves out the defects' absorption, below the Tauc gap or under 0.25 eV in r²SCAN. A nearly gapless cell's index can be a fifth from the others'.", "check_against_measurements": {"summary": "Against measurements on chalcogenide films and glasses, this method's mean error, and its root-mean-square error in a change, were: density 3% low and 4% (32 cases, and 1 with no value); Young's modulus 14% low and 20% (32 cases); index 7% high and 11% (18 cases); dielectric constant κ 4% high and 24% (8 cases, and 2 with no value); Tauc gap 22% low and 29% (27 cases). Over amorphous materials of all sorts, they were 1% high and 2% for 50 bond lengths, and 1% high and 13% for 53 coordination numbers. Between like materials the Tauc gap did no better than predicting no change. There were too few cases to judge dielectric constant κ. No formation energy or thermal conductivity was compared.", "properties": {"density": {"bar": "met", "least_change_taken_as_resolved": "10%"}, "Young's modulus": {"bar": "missed, with an error in a change of 20%, against a bar of 13% and 44% for predicting no change", "least_change_taken_as_resolved": "22%"}, "refractive index": {"bar": "missed, with an error in a change of 11%, against a bar of 3.5% and 22% for predicting no change", "least_change_taken_as_resolved": "13%"}, "mean bond length": {"bar": "missed, with an error in a change of 2.7% among films, against a bar of 2% and 22% for predicting no change", "least_change_taken_as_resolved": "4%"}, "mean coordination number": {"bar": "missed, with an error in a change of 13% (15% among films), against a bar of 10% and 69% for predicting no change", "least_change_taken_as_resolved": "17%"}}, "failed": {"Tauc gap, between like materials": "an error in a change of 29%, against a bar of 9% and 24% for predicting no change"}}, "atoms_in_the_cell": {"Ge": 18, "S": 82}, "density_g_per_cm3": 2.361, "youngs_modulus_gpa": 12.071, "mean_coordination": 2.36, "mean_bond_length_angstrom": 2.176, "formation_energy_ev_per_atom": -0.101, "static_dielectric_constant": 5.963, "refractive_index": 2.072, "tauc_gap_ev": 2.189, "bulk_modulus_gpa": 8.966, "shear_modulus_gpa": 4.731, "electronic_dielectric_constant": 4.325, "hse06_gap_between_levels_at_gamma_ev": 2.659, "failures": [], "structure_from_the_learned_potential": {"cubic_cell_side_angstrom": 13.934, "positions_angstrom": {"Ge": [[10.336, 12.024, 12.349], [2.332, 12.903, 8.723], [6.315, 6.962, 11.397], [4.2, 0.094, 12.976], [3.127, 12.287, 2.884], [10.288, 4.699, 6.259], [6.549, 6.342, 1.021], [8.029, 8.081, 8.733], [1.587, 6.495, 9.035], [2.939, 10.755, 6.099], [3.563, 5.851, 13.284], [13.694, 11.477, 2.718], [1.159, 13.562, 0.441], [11.512, 12.41, 5.327], [11.47, 2.133, 8.723], [9.764, 3.206, 3.306], [9.723, 10.812, 9.216], [1.467, 1.055, 11.204]], "S": [[12.061, 10.65, 11.784], [12.585, 1.093, 7.1], [6.025, 7.54, 2.866], [10.833, 4.263, 8.334], [9.999, 8.643, 9.603], [2.169, 5.174, 2.968], [12.068, 3.801, 13.53], [11.094, 0.202, 12.336], [4.431, 12.364, 9.414], [13.489, 12.944, 4.377], [1.967, 3.734, 1.49], [10.599, 1.783, 1.812], [9.598, 11.181, 0.379], [5.454, 13.369, 7.916], [10.824, 0.417, 6.19], [2.645, 0.881, 7.529], [11.688, 11.699, 8.61], [8.065, 5.689, 10.765], [3.415, 12.648, 5.043], [6.078, 13.023, 12.254], [0.8, 5.778, 11.003], [2.959, 7.978, 13.771], [10.057, 9.239, 13.786], [12.265, 2.985, 1.406], [8.115, 11.103, 7.67], [4.943, 4.864, 0.792], [5.648, 10.399, 1.188], [0.007, 6.579, 7.419], [0.11, 7.291, 2.005], [8.699, 11.845, 10.877], [3.183, 7.511, 6.087], [13.164, 12.503, 0.804], [12.067, 9.489, 13.496], [9.66, 1.303, 11.359], [12.658, 2.607, 10.551], [0.663, 2.663, 9.878], [2.951, 4.793, 8.366], [1.327, 11.341, 7.525], [7.34, 13.672, 13.765], [12.504, 9.776, 3.638], [11.288, 5.826, 13.636], [1.787, 10.592, 2.359], [11.845, 10.723, 6.815], [2.037, 4.337, 6.562], [0.341, 5.816, 3.548], [3.623, 1.478, 11.317], [8.218, 12.891, 4.564], [6.791, 7.889, 13.36], [0.861, 13.016, 10.368], [4.785, 10.017, 7.188], [11.636, 6.359, 11.724], [7.779, 5.85, 8.73], [6.724, 1.683, 0.006], [7.703, 0.455, 3.243], [3.666, 9.145, 12.266], [13.489, 7.286, 11.638], [8.197, 4.81, 0.915], [12.278, 8.146, 2.39], [4.842, 1.372, 0.797], [9.735, 0.846, 9.361], [10.464, 6.934, 6.072], [5.089, 8.283, 6.112], [5.245, 12.179, 2.055], [7.88, 2.301, 4.142], [6.304, 8.722, 10.021], [0.482, 1.361, 13.182], [2.677, 8.437, 9.135], [4.451, 5.713, 11.242], [1.666, 4.674, 13.624], [4.615, 1.292, 8.004], [2.729, 12.395, 13.311], [8.056, 9.23, 6.791], [0.066, 4.544, 7.036], [11.422, 3.572, 4.755], [2.26, 8.945, 4.92], [9.593, 5.235, 2.346], [6.915, 9.337, 2.476], [9.872, 11.879, 3.87], [8.078, 4.869, 5.669], [2.126, 0.302, 2.334], [8.533, 6.861, 5.264], [2.172, 9.412, 10.865]]}}, "structure_relaxed_by_dft": {"cubic_cell_side_angstrom": 14.041, "positions_angstrom": {"Ge": [[10.328, 12.223, 12.36], [2.41, 12.975, 8.904], [6.353, 7.007, 11.528], [4.237, 0.14, 13.05], [3.222, 12.409, 2.888], [10.325, 4.617, 6.282], [6.561, 6.396, 1.052], [8.059, 8.144, 8.88], [1.573, 6.611, 9.166], [3.047, 10.893, 6.139], [3.576, 5.852, 13.403], [13.93, 11.548, 2.743], [1.193, 13.628, 0.415], [11.746, 12.45, 5.33], [11.616, 2.108, 8.738], [9.853, 3.271, 3.287], [9.89, 10.838, 9.216], [1.432, 1.048, 11.315]], "S": [[12.08, 10.858, 11.865], [12.778, 1.103, 7.102], [6.02, 7.605, 2.884], [10.915, 4.232, 8.366], [10.063, 8.685, 9.709], [2.077, 5.305, 2.952], [12.154, 3.855, 13.546], [11.084, 0.303, 12.333], [4.418, 12.348, 9.749], [13.737, 13.022, 4.405], [1.984, 3.791, 1.535], [10.724, 1.902, 1.75], [9.533, 11.418, 0.276], [5.531, 13.225, 8.224], [11.039, 0.351, 6.208], [2.875, 0.865, 7.79], [11.915, 11.644, 8.63], [8.094, 5.724, 10.885], [3.607, 12.761, 5.046], [6.171, 13.311, 12.275], [0.848, 5.884, 11.161], [2.969, 7.961, 13.966], [9.973, 9.459, 13.806], [12.376, 3.118, 1.342], [8.341, 11.133, 7.598], [5.0, 4.862, 0.772], [5.63, 10.45, 1.147], [13.954, 6.682, 7.631], [13.947, 7.308, 1.895], [8.781, 11.966, 10.791], [3.121, 7.661, 6.266], [13.37, 12.44, 0.777], [11.977, 9.628, 13.538], [9.671, 1.315, 11.245], [12.765, 2.672, 10.586], [0.674, 2.667, 9.96], [2.935, 4.925, 8.44], [1.421, 11.513, 7.56], [7.408, 13.974, 13.803], [12.72, 9.882, 3.658], [11.303, 5.842, 13.582], [1.934, 10.666, 2.401], [12.068, 10.745, 6.807], [1.94, 4.453, 6.675], [0.201, 5.858, 3.441], [3.584, 1.542, 11.433], [8.432, 12.997, 4.497], [6.79, 7.952, 13.499], [0.843, 13.105, 10.475], [4.822, 10.104, 7.298], [11.723, 6.398, 11.703], [7.82, 5.924, 8.848], [6.696, 1.828, 0.022], [7.951, 0.409, 3.121], [3.646, 9.164, 12.47], [13.561, 7.355, 11.727], [8.281, 4.933, 0.972], [12.294, 8.306, 2.358], [4.835, 1.376, 0.813], [9.885, 0.774, 9.274], [10.417, 6.843, 6.004], [5.055, 8.292, 6.337], [5.3, 12.271, 1.956], [7.979, 2.266, 4.034], [6.345, 8.802, 10.188], [0.414, 1.309, 13.292], [2.601, 8.607, 9.337], [4.448, 5.808, 11.345], [1.673, 4.653, 13.744], [4.874, 1.094, 8.281], [2.792, 12.506, 13.377], [8.059, 9.209, 6.891], [14.038, 4.65, 7.232], [11.496, 3.485, 4.806], [2.368, 9.078, 4.954], [9.648, 5.355, 2.444], [6.888, 9.404, 2.455], [10.085, 11.952, 3.862], [8.125, 4.648, 5.745], [2.137, 0.281, 2.328], [8.356, 6.739, 5.629], [2.101, 9.451, 11.131]]}}, "run_times": ["melt and quench on a learned NEP in LAMMPS, and an anneal on PET-MAD-S 1.6, 6 runs (100 atoms): 904 to 1,274 s each on 4 vCPUs (AMD EPYC, Intel Xeon).", "r²SCAN+rVV10 relaxation in VASP, 6 runs (100 atoms): 247 to 1,029 s each on 16 vCPUs (AMD EPYC, Intel Xeon).", "r²SCAN response to a field in VASP, 4 runs (100 atoms): 1,611 to 2,127 s each on 16 vCPUs (AMD EPYC, Intel Xeon).", "r²SCAN+rVV10 force constants in VASP, 4 runs (100 atoms): 621 to 966 s each on 16 vCPUs (AMD EPYC, Intel Xeon).", "r²SCAN+rVV10 elastic constants in VASP, 6 runs (100 atoms): 717 to 1,658 s each on 16 vCPUs (AMD EPYC, Intel Xeon).", "HSE06 levels in VASP, 4 runs (100 atoms): 132 to 223 s each on 16 vCPUs (AMD EPYC, Intel Xeon).", "r²SCAN optical spectrum in VASP, 4 runs (100 atoms): 341 to 470 s each on 16 vCPUs (AMD EPYC, Intel Xeon)."]}